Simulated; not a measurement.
{"formula": "Ag6(TeO6)(O2)", "space_group": "R-3", "property": "orbital make-up of the electronic states", "method": {"name": "r²SCAN, with Löwdin's projections of the states", "program": "our DFT code", "known_error": "In our tests on 61 crystals, our DFT code and VASP agreed within 0.05 eV on a centre and 1 point on a share nine times in ten, but another choice of orbitals often changes a share by 10 to 60% of itself, and typically moves a centre by 0.1 eV, or by 0.3 for an early metal's d and 0.7 for a metal's p."}, "notes": ["Our DFT code projects the states on free atoms' orbitals, made orthogonal by Löwdin's method, and our own script averages over energy, so counts and shares are approximate.", "A shell's centre is the mean energy of the middle 80% of its filled states, over all its element's atoms, and its marks are the means around their 10% and 90% points. Its count includes its share of the bonds, so a formally empty shell has one too.", "What a shell has below the lowest energy that is counted, as in the 2s bands of N, O and F, is left out, so its count can be short.", "Energies are from the valence-band top, and states are counted down to −12 eV, or −17 for Te 5s. A shell may have gaps between its marks, so its centre is a mean and needn't be a level. Weight in a distant band can pull a mark far out, and the centre too.", "The shares of the highest filled and the lowest empty state are means over any states that are degenerate with them. Those within 0.3 eV can differ, since a flatter band nearby can outweigh that state.", "The rest of the states lies in shells that aren't named, such as most elements' outer s, or in no orbital, as between the atoms. Most metals' empty p shells aren't projected on, so their neighbours' counts and shares take in part of that weight.", "These states are calculated without spin–orbit coupling, which would split Te 5p.", "The remaining notes are on the crystal's structure and ground state.", "The ground state's band edges weren't searched for again with spin–orbit coupling, so its gap with that may be too wide. The ground state's two gaps alone don't show whether spin–orbit coupling has inverted the bands.", "Where the moments lie on non-metals, the gap in r²SCAN can be far narrower than a hybrid functional's.", "r²SCAN can choose the wrong magnetic order, or give one to a crystal that really has none."], "structure": {"cell": {"a": 8.895, "c": 9.121}, "sites": [["Ag", "18f", 0.0387, 0.2549, 0.6941], ["Te", "3a", 0, 0, 0], ["O", "6c", 0, 0, 0.4272], ["O", "18f", 0.0913, 0.2087, 0.1211]], "relaxed_in": "r²SCAN", "starting_structure": "a calculated one from the Alexandria database"}, "values": {"filled_shells": {"Ag 4d": {"electrons_per_atom": 9.8, "centre_eV": -2.96, "lower_mark_eV": -4.7, "upper_mark_eV": -1.5}, "Te 5s": {"electrons_per_atom": 0.7, "centre_eV": -10.69, "lower_mark_eV": -10.8, "upper_mark_eV": -8.7}, "Te 5p": {"electrons_per_atom": 1.3, "centre_eV": -6.6, "lower_mark_eV": -7.1, "upper_mark_eV": -2.7}, "O 2p": {"electrons_per_atom": 4.8, "centre_eV": -4.31, "lower_mark_eV": -7.5, "upper_mark_eV": -1.1}}, "shares_within_0.3_eV_of_the_valence_band_top_percent": {"O 2p": 55, "Ag 4d": 41, "the rest": 4}, "shares_within_0.3_eV_of_the_conduction_band_bottom_percent": {"O 2p": 66, "Ag 4d": 30, "the rest": 4}, "shares_of_the_highest_filled_state_percent": {"O 2p": 56, "Ag 4d": 42, "the rest": 2}, "shares_of_the_lowest_empty_state_percent": {"O 2p": 69, "Ag 4d": 25, "the rest": 5}}, "ground_state": {"method": "r²SCAN", "program": "our DFT code", "energy_above_hull_meV_per_atom": 42, "magnetic_order": "antiferromagnetic"}, "run_times": {"this_property": ["Our DFT code, r²SCAN single point with density of states (30 atoms, 75 k-points, 500-point k-mesh for the density of states, spin-polarised): 2.3 min on 16 vCPUs (AMD EPYC)."]}}